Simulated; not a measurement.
{"formula": "TiNbNiAu", "space_group": "P4mm", "property": "electric field gradients and quadrupole couplings", "method": {"name": "r²SCAN", "program": "our DFT code", "known_error": "These runs use's own PAW data, which differ from the ground state's."}, "notes": ["The gradients are for atoms at rest. Vzz is the tensor's principal value of largest size. A coupling is the size of eQVzz/h, for the isotope's tabulated quadrupole moment Q (Stone, IAEA, INDC(NDS)-0833, 2021).", "Spin–orbit coupling is left out, which can move the gradients at and beside Au. In our tests it moved some heavy elements' by next to nothing, and Bi's in Bi₂Se₃ by over half."], "caution": "Some of these results are doubtful; see the notes after them.", "values": {"sites": {"Ti": {"Vzz_1e21_V_per_m2": 1.36, "asymmetry": 0.0, "isotope": "49Ti", "quadrupole_coupling_size_MHz": 8.11, "highest_NQR_line_MHz": 1.74}, "Nb": {"Vzz_1e21_V_per_m2": 5.8, "asymmetry": 0.0, "isotope": "93Nb", "quadrupole_coupling_size_MHz": 44.8, "highest_NQR_line_MHz": 7.47}, "Ni": {"Vzz_1e21_V_per_m2": -3.92, "asymmetry": 0.0, "isotope": "61Ni", "quadrupole_coupling_size_MHz": 15.4, "highest_NQR_line_MHz": 7.68}, "Au": {"Vzz_1e21_V_per_m2": -17.9, "asymmetry": 0.0, "Vzz_axis": "along c (towards a neighbouring Nb)", "isotope": "197Au", "quadrupole_coupling_size_MHz": 237, "highest_NQR_line_MHz": 118}}}, "structure": {"cell": {"a": 3.207, "c": 6.035}, "sites": [["Ti", "1a", 0, 0, 0], ["Nb", "1b", 0.5, 0.5, 0.287], ["Ni", "1a", 0, 0, 0.4957], ["Au", "1b", 0.5, 0.5, 0.754]], "relaxed_in": "r²SCAN", "starting_structure": "a calculated one from the Alexandria database"}, "ground_state": {"method": "r²SCAN", "program": "our DFT code", "energy_above_hull_meV_per_atom": 61, "magnetic_order": "none"}, "notes_on_the_results": {"notes": ["By Löwdin's projections in our DFT code, Au's d orbitals hold 9.55 electrons, and dxy + dx²−y² − (dxz + dyz)/2 − dz² is +0.06, with z along the axis of Vzz. These counts move charge from anions to cations, so they compare only between sites with like neighbours, and to about 0.03 electron. A positive imbalance makes Vzz more positive, but uneven p orbitals, which aren't counted, often outweigh it.", "The gradient at Au is less sure than the known error says. Those of linear gold(I) were 11 to 38% too small, and those of square-planar gold(III) up to 1.9 mm/s off, most of all where the measured one is near zero.", "The gradient at Ni is less sure than the known error says. In our repeats of gradients over 0.3 × 10²¹ V/m² that passed our other checks, our DFT code's and VASP's sizes differed by over a quarter at 17 of 48 sites of Ni, against 4% of the sites of most other elements.", "At Ti, Nb and Ni, a coarser mesh of k-points may change the gradient by up to a quarter, or by 0.04 × 10²¹ V/m² where it is small."]}, "run_times": {"this_property": ["Our DFT code, r²SCAN single point with electric field gradients (4 atoms, 16,250 k-points): 4.3 min on 4 vCPUs (Intel Xeon).", "Our DFT code, r²SCAN single point with electric field gradients on a coarser k-mesh as a check (4 atoms, 6,084 k-points): 35 s on 4 vCPUs (Intel Xeon).", "Our DFT code, r²SCAN single point (4 atoms, 3,388 k-points): 42 s on 4 vCPUs (Intel Xeon).", "Together these used 22 vCPU-minutes."]}}